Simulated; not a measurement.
{"formula": "CdMnCr4S8", "space_group": "F-43m", "property": "relaxed structure and formation energy", "method": {"name": "r²SCAN", "program": "dft", "known_error": "On compounds other than oxides and halides in our tests, it missed measured formation enthalpies by 0.06 eV per atom and volumes by 1.6% on average. Its competing phases and elements may have used any of our builds. Put on one zero, their energies agreed within 0.13 meV per atom in nine of ten, but about one magnetic run in fifty ended in another state."}, "notes": ["A learned potential took the relaxation's first steps, and DFT finished it. No distortion of lower symmetry was looked for, except any that an order of spins or orbitals brings, so the crystal may be unstable against one.", "The hull is built from a list of measured and predicted phases of these elements, in the same method. Most of those were relaxed by a learned potential and then loosely by DFT, which in a few left the potential's cell as it was.", "In our tests the cohesive energies of 22 transition metals missed by 0.4 eV per atom on average, and a compound carries its elements' errors in proportion.", "A label such as S1 counts that element's sites, in the structure's order.", "Our list of phases has no other structure of this formula, so none was compared.", "The relaxed crystal is itself among the listed phases, one from the Materials Project.", "r²SCAN can choose the wrong magnetic order, or give one to a crystal that really has none."], "caution": "Some of these results are doubtful; see the notes after them.", "values": {"formation_energy_eV_per_atom": -1.059, "energy_above_hull_meV_per_atom": 3, "cohesive_energy_eV_per_atom": 4.05, "band_gap_eV": 1.2, "gap_is_direct": false, "least_direct_gap_eV": 1.21, "density_g_per_cm3": 3.97, "volume_Å3_per_atom": 18.89, "magnetic_order": "ferrimagnetic", "kind_of_order_is_decided_in_this_method": true, "net_moment_μB_per_formula_unit": 7.0, "dimensions_of_bonding": 3, "is_polar": false, "nearest_neighbours_Å": {"Cr–S": 2.41, "Mn–S": 2.41, "Cd–S": 2.48}, "neighbours": {"Cd": "4 S at 2.48 Å [CdS₄ tetrahedron]", "Mn": "4 S at 2.41 Å [MnS₄ tetrahedron]", "Cr": "6 S (3 at 2.41 and 3 at 2.43 Å) [CrS₆ octahedron, angles 82 to 97°]", "S1": "1 Mn at 2.41 Å and 3 Cr at 2.43 Å", "S2": "3 Cr at 2.41 Å and 1 Cd at 2.48 Å"}, "shortest_distances_of_other_pairs_Å": {"Cr–Cr": 3.59}, "lowest_mixture_of_other_formulas": [{"formula": "CdCr2S4", "space_group": "Fd-3m", "share_of_atoms": 0.5, "formation_energy_eV_per_atom": -1.015, "structure_is_from": "the Materials Project"}, {"formula": "MnCr2S4", "space_group": "Fd-3m", "share_of_atoms": 0.5, "formation_energy_eV_per_atom": -1.108, "structure_is_from": "the Materials Project"}], "energy_above_that_mixture_meV_per_atom": 3}, "structure": {"cell": {"a": 10.188}, "sites": [["Cd", "4a", 0, 0, 0], ["Mn", "4c", 0.25, 0.25, 0.25], ["Cr", "16e", 0.6245, 0.6245, 0.6245], ["S", "16e", 0.3863, 0.3863, 0.3863], ["S", "16e", 0.8597, 0.8597, 0.8597]], "relaxed_in": "r²SCAN", "before_relaxation": {"source": "a calculated one from the Materials Project", "space_group": "F-43m", "cell": {"a": 10.243}, "sites": [["Cd", "4a", 0, 0, 0], ["Mn", "4c", 0.25, 0.25, 0.25], ["Cr", "16e", 0.6252, 0.6252, 0.6252], ["S", "16e", 0.386, 0.386, 0.386], ["S", "16e", 0.8588, 0.8588, 0.8588]]}}, "notes_on_the_results": {"notes": ["Through its 4 S, Cd shares corners with 12 Cr. Through its 4 S, Mn shares corners with 12 Cr. Through its 6 S, Cr shares edges with 6 Cr, and corners with 3 Cd and 3 Mn.", "The formation energy is relative to hcp Cd, antiferromagnetic δ-Mn (lower in r²SCAN than its usual form), antiferromagnetic bcc Cr and orthorhombic S₈.", "The band gap runs from the top of the valence bands at Γ in the minority spin to the bottom of the conduction bands at X in the other. The least direct gap within one spin lies at Γ.", "Without a U, the gap in r²SCAN of a compound with moments on an open d shell can be several times too narrow."]}, "run_times": {"relaxation_and_ground_state": ["r²SCAN single point, 2 runs (14 atoms, spin-polarised): 17 s (5×5×5 k-mesh) and 22 s (4×4×4 k-mesh) on 4 vCPUs (Intel Xeon).", "r²SCAN relaxation (14 atoms, 4×4×4 k-mesh, spin-polarised, 5 steps): 21 s on 4 vCPUs (Intel Xeon 6975P-C).", "r²SCAN single point, 9 runs (spin-polarised): from 12 s (14 atoms, 4×4×4 k-mesh, light settings) to 21 s (28 atoms, 32 k-points, light settings) on 4 vCPUs (AMD EPYC), summing to 2.5 min.", "r²SCAN single point, 3 runs (28 atoms, 32 k-points, spin-polarised, light settings): 12 to 14 s each on 16 vCPUs (AMD EPYC), summing to 38 s.", "r²SCAN relaxation, 2 runs (spin-polarised): 12 s (14 atoms, 4×4×4 k-mesh, 4 steps) and 24 s (28 atoms, 36 k-points, 5 steps) on 16 vCPUs (AMD EPYC).", "r²SCAN single point with band energies (14 atoms, 5×5×5 k-mesh, bands at 22 k-points, spin-polarised): 13 s on 16 vCPUs (AMD EPYC).", "r²SCAN single point with band energies (14 atoms, 5×5×5 k-mesh, bands at 5 k-points, spin-polarised): 17 s on 4 vCPUs (AMD EPYC).", "Together these used 38 vCPU-minutes."]}}